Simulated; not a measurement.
{"series": "Co(tmeda)(C2H5)Cl* → Co(tmeda)Cl* + C2H5* (tmeda is tetramethylethylenediamine, C6H16N2), on the clean faces of conductors", "what_changes": "the face", "about": "These values are gathered from the members' own records, and the series may have further members that aren't given here. A pair of members is compared in the methods that have both. The methods disagree on it if two put it in opposite orders, each by more than any stated margin, and it's otherwise too close to tell if one is within that margin. Signs are counted likewise. A percentage is null where the mean size is within the margin. Agreement between methods doesn't show that they're right.", "quantities": [{"quantity": "the reaction's energy, in eV", "methods_and_checks": ["Plane-wave PAW DFT. rev-vdW-DF2 made the structures and vibrations, from starts that learned potentials proposed, and r²SCAN+rVV10, optB88-vdW and RPBE are single points on those structures. optB88-vdW is close kin to rev-vdW-DF2, so their agreement shows little, and RPBE has no dispersion, so it binds large fragments too weakly. A star marks what is adsorbed. Each fragment is alone in its cell on a clean face, where a film that grows is crowded and rough. Energies are electronic, with no zero-point energy unless they say so. Against 9 binding energies of H, O and small molecules on Ru, Rh and Ir, derived from measurements, the mean absolute error was 0.33 eV (29% of the mean size) in rev-vdW-DF2, 0.49 (43%) in r²SCAN+rVV10, 0.33 (29%) in optB88-vdW and 0.29 (25%) in RPBE. In rev-vdW-DF2, all of them were too strong. RPBE's error is mostly that of NH₃ and two alkanes, which it binds too weakly or not at all. In rev-vdW-DF2, 7 differences between them of over 0.2 eV (0.61 on average) were 25% off, and 100% had the right sign. So rev-vdW-DF2 missed our pass mark (0.2 eV and 25%, with differences under 50% off and 85% right in sign). Trends between faces are barely tested. No measured case had a halogen, a precursor or a large ligand, or was on Mo or a compound. In all 26 whole reactions that were checked against tabulated enthalpies (of metal halides, carbonyls and RuO₄), all four methods put the way from the gaseous precursor to the film too far uphill, by a mean 1.6 to 1.9 eV a molecule (47% to 57% of the mean size). Their spread doesn't show this error, and how it's shared among the steps is unknown."], "members": [{"member": "Co(0001)", "note": "Co(tmeda)Cl* has a pose 0.29 eV lower in rev-vdW-DF2 that counts as broken, though its Co–Cl distance is only 2.90 Å, so its energy depends on where a bond is taken to end.", "rev-vdW-DF2": -0.79, "r²SCAN+rVV10": -0.84, "optB88-vdW": -0.7, "RPBE": -0.91}, {"member": "CoAl(110)", "note": "Co(tmeda)(C2H5)Cl* has a moment, but r²SCAN+rVV10 would make the whole slab a magnet. So that method ran without spin, and its energy includes rev-vdW-DF2's change with spin, of -0.07 eV. Co(tmeda)(C2H5)Cl* had the program's warning on its electronic state: unconfirmed state. Co(tmeda)Cl* has a moment, but r²SCAN+rVV10 would make the whole slab a magnet. So that method ran without spin, and its energy includes rev-vdW-DF2's change with spin, of -0.22 eV.", "rev-vdW-DF2": -0.96, "optB88-vdW": -1.01, "RPBE": -1.2}]}, {"quantity": "the barrier, as the rise from the reactants to the highest of them, the top and the products, in eV", "methods_and_checks": ["Plane-wave PAW DFT. rev-vdW-DF2 made the structures and vibrations, from starts that learned potentials proposed, and r²SCAN+rVV10, optB88-vdW and RPBE are single points on those structures. optB88-vdW is close kin to rev-vdW-DF2, so their agreement shows little, and RPBE has no dispersion, so it binds large fragments too weakly. A star marks what is adsorbed. Each fragment is alone in its cell on a clean face, where a film that grows is crowded and rough. Energies are electronic, with no zero-point energy unless they say so. Against 15 barriers of small molecules on Ru, Rh, Ir and NiAl, derived from measurements (three are those of functionals that match molecular beams, one of them RPBE), the mean absolute error was 0.41 eV (46% of the mean size) in rev-vdW-DF2, 0.50 (55%) in r²SCAN+rVV10, 0.35 (39%) in optB88-vdW and 0.16 (18%) in RPBE. On average rev-vdW-DF2 put the 7 from the gas 0.56 eV (77%) too low, the 5 splittings on the surface 0.29 eV (31%) too low and the 3 recombinations 0.28 eV (22%) too high. In rev-vdW-DF2, 29 differences between them of over 0.2 eV (0.87 on average) were 58% off, and 86% had the right sign. So rev-vdW-DF2 missed our pass mark (0.2 eV and 25%, with differences under 50% off and 85% right in sign). RPBE met it. Trends between faces are barely tested. No measured case had a halogen, a precursor or a large ligand, or was on Mo or a silicide. In all 26 whole reactions that were checked against tabulated enthalpies (of metal halides, carbonyls and RuO₄), all four methods put the way from the gaseous precursor to the film too far uphill, by a mean 1.6 to 1.9 eV a molecule (47% to 57% of the mean size). Their spread doesn't show this error, and how it's shared among the steps is unknown."], "members": [{"member": "Co(0001)", "note": "Co(tmeda)Cl* has a pose 0.29 eV lower in rev-vdW-DF2 that counts as broken, though its Co–Cl distance is only 2.90 Å, so its energy depends on where a bond is taken to end.", "rev-vdW-DF2": 0.02, "r²SCAN+rVV10": 0.01, "optB88-vdW": 0.02, "RPBE": 0.01}, {"member": "CoAl(110)", "note": "On the lowest proposed path DFT found no saddle, and its start relaxed straight to the products. Co(tmeda)(C2H5)Cl* has a moment, but r²SCAN+rVV10 would make the whole slab a magnet. So that method ran without spin, and its energy includes rev-vdW-DF2's change with spin, of -0.07 eV. Co(tmeda)(C2H5)Cl* had the program's warning on its electronic state: unconfirmed state. Co(tmeda)Cl* has a moment, but r²SCAN+rVV10 would make the whole slab a magnet. So that method ran without spin, and its energy includes rev-vdW-DF2's change with spin, of -0.22 eV. The top has a moment, but r²SCAN+rVV10 would make the whole slab a magnet. So that method ran without spin, and its energy includes rev-vdW-DF2's change with spin, of -0.56 eV. ", "rev-vdW-DF2": 0.38, "optB88-vdW": 0.25, "RPBE": 0.12}]}]}